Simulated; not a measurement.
{"formula": "AlTe", "space_group": "P6_3/mmc", "property": "dielectric response", "method": {"name": "r²SCAN perturbation theory for the field, and r²SCAN+rVV10 finite displacements for the vibrations, at 0 K", "program": "dft", "known_error": "In our tests against measurements, in r²SCAN, electronic permittivities of main-group and closed-shell compounds were typically 4% too high (65 crystals), and static ones under 20 were 4% off (85, mostly measured at room temperature)."}, "notes": ["In our tests on crystals that have gaps under 1.5 eV and no Pb or Bi, the electronic permittivity was up to 40% off.", "The indices and the reflectance, at normal incidence, hold well below the gap and above the vibrations, and the polarisability is by Clausius and Mossotti's relation. A single permittivity is a mean over directions, and the single index and the reflectance follow from the mean electronic permittivity. The principal indices are listed lowest first, and the birefringence is their spread.", "Tensors have x along a and y in the plane of a and b, and a Born tensor is that of the atom at its site's listed position, with a row for each direction of the field.", "The listed frequencies are harmonic, at Γ and transverse, with each degenerate set given once. Stability away from Γ wasn't calculated.", "The values leave out spin–orbit coupling.", "The remaining notes are on the crystal's structure and ground state.", "Without spin–orbit coupling, a narrow gap in r²SCAN+rVV10 of a compound of Sb, Te, Hg or Tl can be too wide as well as too narrow."], "caution": "Some of these results are doubtful; see the notes after them.", "values": {"static_permittivity": 8.49, "electronic_permittivity": 7.07, "ionic_permittivity": 1.42, "refractive_index": 2.66, "principal_refractive_indices": [2.411, 2.774, 2.774], "birefringence": 0.363, "reflectance_below_the_gap": 0.205, "electronic_polarisability_Å3_per_formula_unit": 10.0, "static_permittivity_tensor": [[9.69, 0, 0], [0, 9.69, 0], [0, 0, 6.1]], "electronic_permittivity_tensor": [[7.69, 0, 0], [0, 7.69, 0], [0, 0, 5.81]], "born_charges_e": [{"site": "Al", "mean": 1.57, "tensor": [[1.96, 0, 0], [0, 1.96, 0], [0, 0, 0.8]]}, {"site": "Te", "mean": -1.57, "tensor": [[-1.96, 0, 0], [0, -1.96, 0], [0, 0, -0.8]]}], "infrared_active_frequencies_cm-1": [261, 278], "permittivity_that_each_adds": [1.33, 0.1], "other_optical_frequencies_cm-1": [18, 35, 48, 51, 96, 101, 261, 263, 263, 284, 438, 438], "highest_polar_longitudinal_frequency_cm-1": 293}, "structure": {"cell": {"a": 4.08, "c": 17.404}, "sites": [["Al", "4f", "1/3", "2/3", 0.1764], ["Te", "4f", "1/3", "2/3", 0.6035]], "relaxed_in": "r²SCAN+rVV10", "starting_structure": "a calculated one, made by putting other elements into a structure from the Materials Project or the Crystallography Open Database and relaxing it with the learned potential PET-OMat"}, "ground_state": {"method": "r²SCAN+rVV10", "program": "dft", "energy_above_hull_meV_per_atom": 2, "magnetic_order": "none"}, "notes_on_the_results": {"notes": ["Of the 1.42 that the ions add to the mean permittivity, 1.33 comes from the vibration at 261 cm⁻¹ (kinetic energy 83% Al and 17% Te). The polar vibrations' mean frequency, weighted by what each adds and taken over inverse squares, is 262 cm⁻¹.", "The lowest optical vibration's kinetic energy is 83% Te and 17% Al, and the highest one's 97% Al.", "The lowest frequency is too near zero to tell whether the crystal would distort, since for such a vibration a real one under 20 cm⁻¹ can't be told from an imaginary one.", "The structure's symmetry forbids piezoelectricity."]}, "run_times": {"this_property": ["r²SCAN+rVV10 finite-difference Γ-point phonons with their ground state (8 atoms, 98 k-points): 14 s on 16 vCPUs (AMD EPYC).", "r²SCAN DFPT permittivity and Born charges with their ground state (8 atoms, 98 k-points, 243-point k-mesh for the density and further k-points of its own for the field's response): 27 s on 16 vCPUs (AMD EPYC).", "Together these used 11 vCPU-minutes."]}}